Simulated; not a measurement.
{"formula": "CrIr8", "space_group": "I4/mmm", "property": "magnetic ordering temperature, exchange couplings and magnons", "method": {"name": "r²SCAN linear response, with a classical Monte Carlo", "program": "The DFT code and UppASD 6.0.2"}, "notes": ["The spins are turned slightly, with all the electrons free to relax, and the energy is mapped on E = −Σ J e·e over pairs of unit vectors, so a positive J favours parallel spins.", "The Curie–Weiss temperature is much rougher than an ordering temperature, and can have the wrong sign where couplings compete.", "A coupling's neighbours are the number of such pairs that an atom of its first site has, on average.", "An element's sites are numbered as they come in the structure.", "The values leave out spin–orbit coupling.", "The remaining notes are on the crystal's structure and ground state.", "r²SCAN puts the magnetic metals Cr, Fe and Co too low in energy beside many of their compounds, so one that has been made can seem unstable, most of all where that element is among its competing phases.", "r²SCAN can give a metal moments that are too large, or that the real one lacks, and can choose the wrong order."], "caution": "Some of these results are doubtful; see the notes after them.", "values": {"curie_temperature_K": 284, "mean_field_temperature_K": 337, "curie_weiss_temperature_K": 337, "model_keeps_the_order": true, "magnon_bandwidth_meV": 131, "mean_spins_by_hirshfeld_partitioning_μB": {"Cr": 1.99}, "chief_couplings": [{"pair": "Cr–Cr", "distance_Å": 3.82, "neighbours": 2, "J_meV": 12.9}, {"pair": "Cr–Cr", "distance_Å": 6.05, "neighbours": 8, "J_meV": -0.8}, {"pair": "Cr–Cr", "distance_Å": 8.12, "neighbours": 12, "J_meV": 5.2}, {"pair": "Cr–Cr", "distance_Å": 11.15, "neighbours": 8, "J_meV": 1.2}, {"pair": "Cr–Cr", "distance_Å": 11.15, "neighbours": 8, "J_meV": -0.6}, {"pair": "Cr–Cr", "distance_Å": 11.47, "neighbours": 2, "J_meV": -1.5}, {"pair": "Cr–Cr", "distance_Å": 11.49, "neighbours": 4, "J_meV": -0.7}, {"pair": "Cr–Cr", "distance_Å": 12.98, "neighbours": 16, "J_meV": 0.25}]}, "structure": {"cell": {"a": 8.122, "c": 3.822}, "sites": [["Cr", "2a", 0, 0, 0], ["Ir", "8h", 0.3368, 0.3368, 0], ["Ir", "8i", 0.3308, 0, 0]], "relaxed_in": "r²SCAN", "starting_structure": "a calculated one, made by putting other elements into a structure from the Materials Project or the Crystallography Open Database and relaxing it with the learned potential PET-OMat"}, "ground_state": {"method": "r²SCAN", "program": "dft", "energy_above_hull_meV_per_atom": 33, "magnetic_order": "ferrimagnetic"}, "notes_on_the_results": {"notes": ["In this calculation it is a metal. The moments on Ir1 (0.19 μB) and Ir2 (0.15 μB) count as induced, and not as spins. Induced moments are by Hirshfeld's partitioning. The spins of Cr are given the atoms' own moments, by Hirshfeld's partitioning, since the DFT code's figure for the moment that turns with each is much smaller, or of the other sign. The magnons depend on that choice, and are rough.", "All of one atom's couplings add up to: Cr +87.2 meV. The model fades them out between 12 and 24 Å, and each sum is of the faded ones, though the chief couplings are given whole.", "In the model this order is stable against every small turn, so no spiral, canting or other order lies lower.", "The magnons are from linear spin-wave theory without anisotropy, and the stiffness D of ħω = Dq² is 2500 meV Å², the geometric mean of three principal values that run from 2300 to 2900. That is an exchange stiffness A of 4.8 pJ/m. The stiffness is for the crystal's own net moment, which is 0.31 times the sum of the model's spins. With the two so far apart, neither stiffness is given as a value. The higher magnons would be broadened by the electrons' spin flips.", "The response is on a k-mesh of 648 points, with a smearing of 0.1 eV.", "A metal's distant couplings converge slowly. In our test on 142 metals of up to 16 atoms, by the force theorem, a k-mesh 1.5 times as fine, with the couplings faded out by 36 Å, changed the mean-field temperature by a median 1%. It changed those stiffnesses and magnon speeds that we would give as values by a median 3%, and one in ten by over 14%, and it reversed the order's stability against small turns in 9 of the metals."]}, "run_times": {"this_property": ["r²SCAN single point (9 atoms, 160 k-points, spin-polarised, light settings): 11 s on 4 vCPUs (AMD EPYC).", "r²SCAN single point with exchange couplings (9 atoms, 648 k-points, spin-polarised): 6.6 min on 8 vCPUs (Intel Xeon).", "UppASD, classical Heisenberg Monte Carlo temperature scan with the model's ground state and spin waves (1 spin and 222 couplings per cell, supercells of some thousands of spins): 4.8 min on 2 vCPUs (AMD EPYC).", "Together these used 63 vCPU-minutes."]}}